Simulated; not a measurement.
{"material": "amorphous SiO₂/largely crystalline HfO₂ with an oxide layer of B, at 10.9×10¹⁴ cations/cm²", "family": "thinner and thicker dipole layers between amorphous silica and largely crystalline hafnia", "design": {"dopant": "B", "codopant": null, "share": 50, "cations": 12}, "added_cations_1e14_per_cm2": {"B": 10.88}, "method": "Learned potentials made this structure. NEP89 quenched the two films, and PET-MAD relaxed them, and then, with every mass set to 25 u, melted the middle of the stack at 5000 K, held it at 3200 K for 4.5 ps, cooled it to 1400 K in 9 ps and then to 100 K, and relaxed it. r²SCAN at 500 eV (PAW, Γ point, dipole correction) then relaxed it for up to 12 steps, towards 0.12 eV/Å. Atoms tagged 0 stayed where the potentials put them, and those tagged 2 moved as one body. The undoped stacks' and crystalline oxides' values were calculated beforehand in the DFT code, with the same PAW files. A threshold shift is the vacuum step of a blank, which is the same stack with a layer of HfO₂, less this stack's. The blank's layer has as many cations as this one. What HSE06 adds to the blank is taken from a blank with eight. No cell was tested for whether bonds still join the silica to the hafnia.", "check_against_measurements": "At this dose the method failed its check. With La, Al and Y, mean shifts from the blank were 0.37 V off, where predicting no shift gives 0.29, though the three came out in the measured order. From the stack with no layer, which wasn't the check's zero, they were 0.20 V off. The measured values were interpolated or scaled from other doses, and the other elements and quantities are unchecked at this one. No measured shift was compared for B.", "limits": "There is no silicon channel, gate metal or fixed charge, and the layer was put at the interface by hand. The potentials have no explicit long-range electrostatics. PET-MAD's energies favour large dipoles more than r²SCAN's do, so it probably exaggerates differences between layers. The slab's free faces can set its gap. The melt's height is fixed by an assumed volume for each oxide, which the added thickness mostly repeats.", "note": "This is one small glass. Its step scatters from glass to glass by 0.6 to 1.2 V, depending on the layer, so only the mean of many is a prediction. A state's shares are as the DFT code divides it among the atoms, and another division would give other shares.", "zero_of_the_shifts": "The blank only adds HfO₂ to HfO₂, which should shift nothing, yet its vacuum step lies 0.41 ± 0.05 V from that of the stack with no layer, for an unknown cause. So the zero of these shifts is unsure by about that much, and those from the blank were mostly more negative than the measured ones. This layer's mean shift is negative from the blank and positive from the stack with no layer, so the calculation doesn't show which way it moves a threshold.", "threshold_shift_of_all_cells_V": {"mean": -0.184, "standard_error": 0.105, "cells": 127, "mean_from_the_stack_with_no_layer": 0.22}, "r2SCAN": {"vacuum_step_hafnia_less_silica_eV": -1.326, "slab_gap_eV": 4.067, "highest_filled_state_shares": {"Si": 0.0, "O": 0.95, "Hf": 0.04, "B": 0.01}, "lowest_empty_state_shares": {"Si": 0.0, "O": 0.39, "Hf": 0.6, "B": 0.01}, "threshold_shift_V": -0.902, "largest_force_left_eV_per_angstrom": 0.063, "dopants": {"B": {"effective_coordination_number": 2.92, "oxygen_bond_angstrom": 1.371, "share_of_its_oxygens_on_Si": 0.33, "share_of_its_oxygens_on_Hf": 0.58}}, "Si_O_Si_bridges": 40, "oxygens_on_one_Si": 16, "O_O_bonds": 0}, "structure_from_the_learned_potentials": {"cell_angstrom": [10.5, 10.5, 30.0], "elements": "Si O O O O O O Si O Si O O Si O Si Si O O O O O O O Si O Si Si Si O Si O O Si O Si O O O Si Si O O O O O O Si Si O O O O O O Si Si O O O O O Si Si O O O O Si O Si O Si O Hf Hf O Hf Hf Hf O O Hf Hf O O Hf Hf O Hf O O O O O O O Hf O Hf Hf O O O Hf O O O O O O Hf O O Hf O O O Hf O O O Hf O O O Hf O Hf O O O O O O O Hf Hf O Hf Hf O O O O O B B O B B O O B O O O B O O B O B O O B O O O B B O B O O", "tags": "000101010101000101100110101010011100000101101001111000110010110010111110122221212221221211212122211112212211221111111222222112211121212112212111111111111111111111111111111111", "positions_angstrom": [[4.192, 7.309, 6.379], [10.113, 2.678, 7.055], [5.676, 0.878, 5.257], [4.88, 4.414, 12.216], [7.445, 2.252, 6.762], [2.088, 7.364, 15.194], [2.158, 2.069, 6.533], [5.526, 10.0, 10.942], [2.629, 6.923, 6.151], [0.653, 0.51, 11.692], [1.363, 6.406, 8.48], [1.544, 5.284, 10.898], [7.486, 5.762, 8.713], [6.693, 7.176, 8.6], [5.198, 10.013, 6.076], [7.927, 0.381, 9.711], [8.448, 8.192, 6.512], [7.398, 5.055, 10.144], [10.074, 6.888, 11.393], [10.499, 6.681, 6.112], [5.989, 3.708, 5.389], [3.287, 2.848, 10.779], [1.928, 7.821, 10.657], [3.377, 1.341, 7.329], [0.096, 9.61, 11.09], [1.363, 6.176, 6.852], [8.26, 9.536, 17.807], [5.959, 2.256, 6.139], [3.977, 10.266, 11.254], [1.162, 3.162, 7.215], [6.44, 9.789, 7.097], [5.582, 4.784, 14.455], [2.282, 6.41, 9.9], [7.284, 2.658, 11.621], [8.837, 1.728, 7.36], [5.156, 6.067, 6.02], [8.263, 9.516, 8.915], [6.666, 4.734, 7.759], [5.213, 7.354, 9.217], [0.128, 5.374, 11.777], [4.788, 8.552, 5.473], [6.251, 0.083, 12.32], [3.962, 6.317, 9.88], [4.737, 2.256, 7.239], [6.282, 0.422, 9.815], [1.644, 3.34, 8.771], [6.424, 5.077, 6.165], [7.481, 1.155, 12.272], [9.903, 2.429, 14.877], [4.121, 2.006, 13.258], [0.298, 5.188, 13.361], [8.926, 6.031, 8.03], [8.643, 1.626, 8.967], [3.774, 10.405, 6.745], [3.731, 3.291, 12.257], [7.847, 4.2, 11.452], [4.245, 7.67, 7.977], [7.83, 5.786, 5.664], [5.529, 8.46, 10.39], [1.404, 4.589, 6.528], [0.884, 8.271, 13.135], [0.596, 8.143, 11.549], [8.938, 6.659, 6.519], [8.978, 0.225, 6.747], [2.054, 0.194, 12.42], [2.813, 1.052, 8.826], [9.468, 4.272, 11.396], [2.182, 2.205, 9.787], [0.895, 1.586, 10.527], [2.059, 8.628, 14.181], [7.159, 4.955, 12.716], [8.029, 9.513, 7.305], [7.616, 6.918, 20.765], [9.596, 1.545, 24.316], [4.348, 9.378, 23.215], [0.849, 7.939, 24.74], [6.097, 1.543, 24.317], [0.689, 8.173, 19.325], [9.596, 6.794, 24.315], [3.158, 5.188, 19.149], [2.598, 8.261, 22.923], [7.846, 9.381, 23.219], [2.597, 6.791, 24.312], [9.789, 6.732, 18.869], [0.844, 5.498, 24.682], [0.847, 4.127, 23.214], [9.294, 5.745, 20.586], [7.842, 5.501, 24.689], [2.915, 0.181, 20.562], [2.714, 7.766, 19.483], [7.848, 2.693, 24.742], [3.472, 0.366, 16.397], [6.097, 3.013, 22.927], [3.948, 5.509, 16.65], [7.848, 7.942, 24.743], [4.346, 7.939, 24.741], [7.845, 4.131, 23.217], [4.828, 1.553, 20.803], [8.76, 6.159, 17.126], [6.208, 8.453, 20.298], [0.765, 4.046, 20.966], [2.597, 3.011, 22.922], [4.345, 2.69, 24.741], [6.13, 5.463, 20.565], [7.842, 0.252, 24.691], [9.585, 0.292, 22.732], [7.274, 1.422, 20.884], [3.738, 3.26, 17.493], [0.849, 2.689, 24.74], [2.592, 0.287, 22.73], [2.833, 6.22, 20.809], [7.857, 4.369, 21.179], [4.702, 6.924, 21.093], [3.978, 3.264, 19.434], [4.495, 9.504, 21.08], [10.391, 1.916, 20.295], [0.738, 6.799, 20.848], [0.847, 9.377, 23.214], [9.596, 8.266, 22.927], [6.092, 0.29, 22.731], [0.844, 0.248, 24.684], [4.347, 4.128, 23.214], [2.593, 5.537, 22.73], [7.829, 9.426, 21.198], [5.993, 3.85, 19.184], [6.097, 6.791, 24.316], [6.091, 5.54, 22.729], [8.398, 2.354, 16.457], [1.094, 9.694, 20.836], [2.248, 2.257, 20.18], [4.347, 0.248, 24.687], [7.915, 2.664, 18.36], [6.098, 8.264, 22.928], [8.005, 5.021, 18.804], [9.584, 5.541, 22.73], [0.419, 4.359, 15.153], [9.045, 0.482, 20.599], [9.596, 3.015, 22.927], [2.597, 1.542, 24.314], [3.96, 6.948, 17.973], [4.346, 5.497, 24.685], [3.212, 10.443, 18.664], [4.344, 4.367, 21.15], [9.478, 4.168, 16.582], [2.428, 3.468, 13.305], [3.194, 9.96, 12.313], [2.513, 0.458, 15.47], [1.325, 7.829, 17.39], [1.148, 7.201, 16.212], [5.866, 4.729, 13.147], [6.868, 3.266, 15.701], [2.292, 1.682, 14.889], [7.329, 3.79, 18.773], [3.401, 8.978, 13.27], [9.518, 9.706, 18.986], [10.385, 1.276, 12.87], [2.938, 2.317, 13.921], [6.904, 9.476, 18.732], [7.163, 5.616, 16.056], [3.63, 9.977, 17.437], [8.357, 0.377, 16.886], [9.531, 1.656, 13.819], [8.487, 0.429, 11.218], [5.728, 6.869, 18.897], [6.552, 4.583, 15.441], [0.087, 6.325, 15.999], [8.182, 1.319, 13.735], [4.17, 8.765, 17.243], [6.034, 1.195, 21.345], [3.281, 4.315, 16.732], [1.699, 9.92, 15.097], [0.935, 2.766, 20.468], [2.072, 4.198, 16.095], [8.458, 8.145, 17.015]]}, "structure_after_r2SCAN": {"cell_angstrom": [10.5, 10.5, 30.0], "elements": "Si O O O O O O Si O Si O O Si O Si Si O O O O O O O Si O Si Si Si O Si O O Si O Si O O O Si Si O O O O O O Si Si O O O O O O Si Si O O O O O Si Si O O O O Si O Si O Si O Hf Hf O Hf Hf Hf O O Hf Hf O O Hf Hf O Hf O O O O O O O Hf O Hf Hf O O O Hf O O O O O O Hf O O Hf O O O Hf O O O Hf O O O Hf O Hf O O O O O O O Hf Hf O Hf Hf O O O O O B B O B B O O B O O O B O O B O B O O B O O O B B O B O O", "tags": "000101010101000101100110101010011100000101101001111000110010110010111110122221212221221211212122211112212211221111111222222112211121212112212111111111111111111111111111111111", "positions_angstrom": [[4.192, 7.309, 6.379], [10.113, 2.678, 7.055], [5.676, 0.878, 5.257], [4.973, 4.437, 12.282], [7.445, 2.252, 6.762], [2.288, 7.403, 15.209], [2.158, 2.069, 6.533], [5.566, 10.007, 10.946], [2.629, 6.923, 6.151], [0.725, 0.536, 11.736], [1.363, 6.406, 8.48], [1.582, 5.3, 10.899], [7.486, 5.762, 8.713], [6.693, 7.176, 8.6], [5.198, 10.013, 6.076], [7.948, 0.38, 9.717], [8.448, 8.192, 6.512], [7.432, 5.059, 10.146], [10.134, 6.919, 11.439], [10.499, 6.681, 6.112], [5.989, 3.708, 5.389], [3.347, 2.898, 10.767], [1.966, 7.841, 10.632], [3.377, 1.341, 7.329], [0.162, 9.632, 11.155], [1.363, 6.176, 6.852], [8.508, 9.665, 17.856], [5.959, 2.256, 6.139], [4.024, 10.319, 11.24], [1.162, 3.162, 7.215], [6.44, 9.789, 7.097], [5.744, 4.89, 14.509], [2.301, 6.42, 9.89], [7.345, 2.664, 11.588], [8.837, 1.728, 7.36], [5.156, 6.067, 6.02], [8.263, 9.516, 8.915], [6.666, 4.734, 7.759], [5.213, 7.354, 9.217], [0.178, 5.397, 11.788], [4.788, 8.552, 5.473], [6.309, 0.085, 12.319], [3.984, 6.312, 9.875], [4.737, 2.256, 7.239], [6.306, 0.434, 9.817], [1.644, 3.34, 8.771], [6.424, 5.077, 6.165], [7.532, 1.17, 12.27], [9.975, 2.535, 14.851], [4.205, 2.029, 13.231], [0.369, 5.203, 13.37], [8.926, 6.031, 8.03], [8.643, 1.626, 8.967], [3.774, 10.405, 6.745], [3.815, 3.326, 12.25], [7.909, 4.204, 11.442], [4.245, 7.67, 7.977], [7.83, 5.786, 5.664], [5.535, 8.468, 10.387], [1.404, 4.589, 6.528], [1.034, 8.256, 13.153], [0.676, 8.16, 11.58], [8.938, 6.659, 6.519], [8.978, 0.225, 6.747], [2.127, 0.22, 12.457], [2.813, 1.052, 8.826], [9.529, 4.298, 11.386], [2.223, 2.228, 9.794], [0.961, 1.618, 10.576], [2.204, 8.655, 14.191], [7.265, 4.948, 12.731], [8.029, 9.513, 7.305], [7.881, 7.062, 20.816], [9.879, 1.692, 24.376], [4.631, 9.525, 23.275], [1.132, 8.086, 24.8], [6.38, 1.69, 24.377], [0.952, 8.285, 19.362], [9.879, 6.941, 24.375], [3.461, 5.322, 19.217], [2.881, 8.409, 22.983], [8.129, 9.528, 23.278], [2.881, 6.938, 24.372], [10.04, 6.849, 18.906], [1.127, 5.646, 24.742], [1.13, 4.275, 23.274], [9.556, 5.894, 20.644], [8.125, 5.648, 24.749], [3.179, 0.309, 20.617], [2.98, 7.877, 19.517], [8.131, 2.84, 24.802], [3.557, 0.442, 16.433], [6.38, 3.161, 22.987], [4.105, 5.601, 16.706], [8.131, 8.089, 24.803], [4.63, 8.086, 24.801], [8.129, 4.278, 23.276], [5.12, 1.68, 20.87], [8.966, 6.281, 17.178], [6.474, 8.596, 20.363], [1.074, 4.176, 21.031], [2.88, 3.158, 22.982], [4.628, 2.837, 24.801], [6.396, 5.604, 20.623], [8.125, 0.399, 24.751], [9.868, 0.439, 22.791], [7.57, 1.559, 20.973], [3.901, 3.37, 17.572], [1.133, 2.837, 24.8], [2.876, 0.434, 22.79], [3.111, 6.358, 20.869], [8.134, 4.517, 21.234], [4.977, 7.067, 21.166], [4.255, 3.395, 19.494], [4.764, 9.646, 21.14], [10.687, 2.041, 20.376], [1.001, 6.935, 20.891], [1.131, 9.525, 23.274], [9.879, 8.413, 22.987], [6.375, 0.438, 22.791], [1.127, 0.396, 24.744], [4.63, 4.276, 23.274], [2.877, 5.684, 22.789], [8.109, 9.57, 21.253], [6.251, 3.966, 19.246], [6.38, 6.938, 24.376], [6.374, 5.687, 22.789], [8.556, 2.482, 16.504], [1.364, 9.814, 20.886], [2.54, 2.384, 20.256], [4.631, 0.395, 24.746], [8.169, 2.785, 18.425], [6.381, 8.411, 22.987], [8.238, 5.151, 18.853], [9.868, 5.688, 22.79], [0.586, 4.437, 15.178], [9.327, 0.611, 20.652], [9.88, 3.162, 22.987], [2.88, 1.689, 24.374], [4.216, 7.063, 18.009], [4.63, 5.644, 24.745], [3.446, 10.554, 18.717], [4.617, 4.504, 21.209], [9.659, 4.262, 16.604], [2.519, 3.506, 13.304], [3.275, 10.006, 12.32], [2.62, 0.494, 15.484], [1.571, 7.891, 17.42], [1.366, 7.262, 16.247], [5.98, 4.762, 13.196], [7.0, 3.402, 15.82], [2.39, 1.709, 14.88], [7.582, 3.914, 18.834], [3.527, 9.031, 13.266], [9.777, 9.832, 19.018], [10.444, 1.284, 12.908], [3.031, 2.345, 13.911], [7.159, 9.611, 18.788], [7.338, 5.754, 16.113], [3.817, 10.08, 17.476], [8.595, 0.496, 16.924], [9.582, 1.727, 13.821], [8.527, 0.426, 11.216], [5.975, 7.008, 18.956], [6.709, 4.718, 15.514], [0.287, 6.404, 16.038], [8.233, 1.396, 13.725], [4.4, 8.888, 17.279], [6.324, 1.327, 21.42], [3.446, 4.403, 16.78], [1.83, 9.94, 15.11], [1.232, 2.893, 20.542], [2.252, 4.258, 16.109], [8.692, 8.268, 17.068]]}, "run_times": ["melt and quench of 2 cells with the learned potential PET-MAD, 64 runs (174 atoms): 2,327 to 4,877 s each on 4 vCPUs (AMD EPYC, Intel Xeon).", "r²SCAN relaxation, 128 runs (174 atoms): 106 to 581 s each on 16 vCPUs (AMD EPYC, Intel Xeon).", "HSE06 single point, 4 runs (174 atoms): 406 to 969 s each on 16 vCPUs (AMD EPYC, Intel Xeon)."]}